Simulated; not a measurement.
{"formula": "RuIrCu", "space_group": "P4/nmm", "property": "orbital make-up of the electronic states", "method": {"name": "r²SCAN, with Löwdin's projections of the states", "program": "our DFT code", "known_error": "In our tests on 61 crystals, our DFT code and VASP agreed within 0.05 eV on a centre and 1 point on a share nine times in ten, but another choice of orbitals often changes a share by 10 to 60% of itself, and typically moves a centre by 0.1 eV, or by 0.3 for an early metal's d and 0.7 for a metal's p."}, "notes": ["Our DFT code projects the states on free atoms' orbitals, made orthogonal by Löwdin's method, and our own script averages over energy, so counts and shares are approximate.", "A shell's centre is the mean energy of the middle 80% of its filled states, over all its element's atoms, and its marks are the means around their 10% and 90% points. Its count includes its share of the bonds, so a formally empty shell has one too.", "Energies are from the Fermi level, and states are counted down to −12 eV. A shell may have gaps between its marks, so its centre is a mean and needn't be a level. Weight in a distant band can pull a mark far out, and the centre too.", "Densities of states are of both spins, and are converged to about 5%, except beside narrow peaks and in dips. Those at the Fermi level are averaged over about 0.1 eV, so beside a steep edge they take in its tail.", "The rest of the states lies in shells that aren't named, such as most elements' outer s, or in no orbital, as between the atoms. Most metals' empty p shells aren't projected on, so their neighbours' counts and shares take in part of that weight.", "These states are calculated without spin–orbit coupling, which would split Ir 5d."], "values": {"filled_shells": {"Ru 4d": {"electrons_per_atom": 7.1, "centre_eV": -3.28, "lower_mark_eV": -6.0, "upper_mark_eV": -0.7}, "Ir 5d": {"electrons_per_atom": 7.9, "centre_eV": -3.63, "lower_mark_eV": -6.2, "upper_mark_eV": -0.8}, "Cu 3d": {"electrons_per_atom": 9.7, "centre_eV": -2.84, "lower_mark_eV": -4.4, "upper_mark_eV": -1.5}}, "states_at_the_fermi_level_per_eV_per_atom": 0.74, "mean_states_per_eV_per_atom_in_ranges_from_the_fermi_level": {"−1.5 to 0 eV": 0.98, "−0.3 to 0 eV": 0.72, "0 to 0.3 eV": 0.7, "0 to 1.5 eV": 0.81}, "shares_at_the_fermi_level_percent": {"Ru 4d": 41, "Ir 5d": 39, "Cu 3d": 9, "the rest": 11}, "states_at_the_fermi_level_per_eV_per_atom_of_its_element": {"Ru 4d": 0.91, "Ir 5d": 0.88, "Cu 3d": 0.19}}, "structure": {"origin_choice": 2, "cell": {"a": 2.696, "c": 10.866}, "sites": [["Ru", "2c", 0.25, 0.25, 0.0914], ["Ir", "2c", 0.25, 0.25, 0.7424], ["Cu", "2c", 0.25, 0.25, 0.4262]], "relaxed_in": "r²SCAN", "starting_structure": "a calculated one from the Alexandria database"}, "ground_state": {"method": "r²SCAN", "program": "our DFT code", "energy_above_hull_meV_per_atom": 77, "magnetic_order": "none"}, "notes_on_the_results": {"notes": ["Within 1.5 eV of the Fermi level the density of states, per eV and atom and averaged over about 0.1 eV, is highest (1.45) at the lower end of that range. Within 1.5 eV of the Fermi level it is lowest (0.61) at +0.95 eV."]}, "run_times": {"this_property": ["Our DFT code, r²SCAN single point with density of states (6 atoms, 676 k-points, 3,456-point k-mesh for the density of states): 50 s on 4 vCPUs (Intel Xeon)."]}}